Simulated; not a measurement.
{"formula": "NiTa3S6", "space_group": "P6_322", "property": "relaxed structure and formation energy", "method": {"name": "r²SCAN", "program": "dft", "known_error": "On magnetic metals in our tests, it missed measured formation enthalpies by 0.08 eV per atom and volumes by 2% on average. Its competing phases and elements may have used any of our builds. Put on one zero, their energies agreed within 0.13 meV per atom in nine of ten, but about one magnetic run in fifty ended in another state."}, "notes": ["A learned potential took the relaxation's first steps, and DFT finished it. No distortion of lower symmetry was looked for, except any that an order of spins or orbitals brings, so the crystal may be unstable against one.", "The values with spin–orbit coupling rest on a further run, with no atom moved and the spins started along c. All the others leave it out.", "The hull is built from a list of measured and predicted phases of these elements, in the same method. Most of those were relaxed by a learned potential and then loosely by DFT, which in a few left the potential's cell as it was.", "In our tests the cohesive energies of 22 transition metals missed by 0.4 eV per atom on average, and a compound carries its elements' errors in proportion.", "The states at the Fermi level are averaged over about 0.1 eV.", "A label such as Ta1 counts that element's sites, in the structure's order.", "The formation energy is relative to ferromagnetic fcc Ni, bcc Ta and orthorhombic S₈.", "Our list of phases has no other structure of this formula, so none was compared.", "Without a U, r²SCAN can turn an insulating sulfide or selenide with moments into a metal, as r²SCAN did GaV₄S₈ in our tests, though most such metals had no gap in HSE06 either.", "r²SCAN can give a metal moments that are too large, or that the real one lacks, and can choose the wrong order."], "structure": {"cell": {"a": 5.768, "c": 12.02}, "sites": [["Ni", "2c", "1/3", "2/3", 0.25], ["Ta", "2a", 0, 0, 0], ["Ta", "4f", "1/3", "2/3", 0.5028], ["S", "12i", -0.0005, 0.3324, 0.8703]], "relaxed_in": "r²SCAN", "before_relaxation": {"source": "a calculated one from the Materials Cloud three-dimensional crystals database, as copied in the data set Massive Atomic Diversity", "space_group": "P6_322", "cell": {"a": 5.694, "c": 11.626}, "sites": [["Ni", "2c", "1/3", "2/3", 0.25], ["Ta", "2a", 0, 0, 0], ["Ta", "4f", "1/3", "2/3", 0.5024], ["S", "12i", 0.0026, 0.3329, 0.8655]]}}, "values": {"formation_energy_eV_per_atom": -1.151, "energy_above_hull_meV_per_atom": 0, "cohesive_energy_eV_per_atom": 5.78, "band_gap_eV": 0.0, "states_at_fermi_level_per_eV_per_atom": 0.25, "unenhanced_sommerfeld_coefficient_mJ_per_K2_per_mol_of_atoms": 0.59, "density_g_per_cm3": 7.61, "volume_Å3_per_atom": 17.31, "magnetic_order": "antiferromagnetic", "kind_of_order_is_decided_in_this_method": true, "net_moment_μB_per_formula_unit": 0.0, "formation_energy_with_spin_orbit_eV_per_atom": -1.146, "band_gap_with_spin_orbit_eV": 0.0, "states_at_fermi_level_with_spin_orbit_per_eV_per_atom": 0.25, "dimensions_of_bonding": 3, "is_polar": false, "nearest_neighbours_Å": {"Ni–S": 2.41, "Ta–S": 2.46}, "neighbours": {"Ni": "6 S at 2.41 Å and 2 Ta at 3.04 Å [NiS₆ octahedron]", "Ta1": "6 S at 2.47 Å and 6 Ta at 3.33 Å [TaS₆ trigonal prism]", "Ta2": "6 S (3 at 2.46 and 3 at 2.50 Å), 1 Ni at 3.04 Å and 6 Ta at 3.33 Å [TaS₆ trigonal prism]", "S": "1 Ni at 2.41 Å and 3 Ta (1 at 2.46, 1 at 2.47 and 1 at 2.50 Å)"}, "lowest_mixture_of_other_formulas": [{"formula": "NiTa4S8", "space_group": "P6_3/mmc", "share_of_atoms": 0.975, "formation_energy_eV_per_atom": -1.171, "structure_is_by_analogy": true}, {"formula": "Ni", "share_of_atoms": 0.025}], "energy_above_that_mixture_meV_per_atom": -10}, "measured": ["Measured: band gap 0 eV (metallic, no gap)."], "notes_on_the_results": {"notes": ["Through its 6 S, Ni shares faces with 2 Ta, and corners with 12 Ta. Through its 6 S, Ta1 shares edges with 6 Ta, and corners with 6 Ni. Through its 6 S, Ta2 shares a face with 1 Ni, edges with 6 Ta, and corners with 3 Ni.", "The relaxed crystal is itself among the listed phases, one built by analogy with a form of FeTa₃S₆.", "Its electrons could fill whole bands, but these overlap the next by at least 1.24 eV."]}, "run_times": {"relaxation_and_ground_state": ["r²SCAN single point, 8 runs (20 atoms): from 15 s (196 k-points, light settings) to 3.2 min (324 k-points, spin-polarised) on 4 vCPUs, summing to 7.1 min.", "r²SCAN single point, 9 runs (spin-polarised, light settings): from 8 s (20 atoms, 75 k-points) to 2.8 min (40 atoms, 96 k-points) on 16 vCPUs, summing to 6.5 min.", "r²SCAN relaxation, 4 runs (20 atoms, spin-polarised): from 5 s (196 k-points, 7 steps) to 6 s (240 k-points, 4 steps) on one H100 GPU, summing to 22 s.", "r²SCAN relaxation (20 atoms, 120 k-points, spin-polarised, 7 steps): 2.4 min on 16 vCPUs (Intel Xeon).", "r²SCAN single point with band energies (20 atoms, 324 k-points, bands at 100 k-points, spin-polarised): 2.1 min on 4 vCPUs (AMD EPYC 9R45).", "r²SCAN single point with density of states (20 atoms, 75 k-points, 600-point k-mesh for the density of states, spin-polarised): 2.7 min on 4 vCPUs (Intel Xeon).", "r²SCAN+SOC single point with density of states (20 atoms, 75 k-points, 600-point k-mesh for the density of states): 3.1 min on 16 vCPUs (AMD EPYC).", "Together these used 4.0 vCPU-hours and 22 s of an H100."]}}